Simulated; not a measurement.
{"formula": "K2MoAs2O9", "space_group": "P2_1/c", "property": "orbital make-up of the electronic states", "method": {"name": "r²SCAN, with Löwdin's projections of the states", "program": "our DFT code", "known_error": "In our tests on 61 crystals, our DFT code and VASP agreed within 0.05 eV on a centre and 1 point on a share nine times in ten, but another choice of orbitals often changes a share by 10 to 60% of itself, and typically moves a centre by 0.1 eV, or by 0.3 for an early metal's d and 0.7 for a metal's p."}, "notes": ["Our DFT code projects the states on free atoms' orbitals, made orthogonal by Löwdin's method, and our own script averages over energy, so counts and shares are approximate.", "A shell's centre is the mean energy of the middle 80% of its filled states, over all its element's atoms, and its marks are the means around their 10% and 90% points. Its count includes its share of the bonds, so a formally empty shell has one too.", "What a shell has below the lowest energy that is counted, as in the 2s bands of N, O and F, is left out, so its count can be short.", "Energies are from the valence-band top, and states are counted down to −12 eV, or −17 for K 3p and As 4s. A shell may have gaps between its marks, so its centre is a mean and needn't be a level. Weight in a distant band can pull a mark far out, and the centre too.", "The shares of the highest filled and the lowest empty state are means over any states that are degenerate with them. Those within 0.3 eV can differ, since a flatter band nearby can outweigh that state.", "The rest of the states lies in shells that aren't named, such as most elements' outer s, or in no orbital, as between the atoms. Most metals' empty p shells aren't projected on, so their neighbours' counts and shares take in part of that weight.", "The remaining notes are on the crystal's structure and ground state.", "In a wide-gap oxide of Ti, V, Nb, Ta, Mo or W, the gap in r²SCAN is typically 0 to 15% below the measured edge of absorption, by our tests."], "structure": {"cell": {"a": 7.458, "b": 13.931, "c": 9.537, "beta": 115.95}, "sites": [["K", "4e", 0.0356, 0.0902, 0.355], ["K", "4e", 0.3367, 0.5468, 0.6262], ["Mo", "4e", 0.4287, 0.216, 0.1724], ["As", "4e", 0.1342, 0.1594, 0.8087], ["As", "4e", 0.2809, 0.6659, 0.9649], ["O", "4e", 0.0692, 0.0557, 0.8542], ["O", "4e", 0.0718, 0.727, 0.8228], ["O", "4e", 0.2075, 0.2378, 0.9627], ["O", "4e", 0.2131, 0.5635, 0.0096], ["O", "4e", 0.295, 0.1569, 0.7295], ["O", "4e", 0.3053, 0.1404, 0.2422], ["O", "4e", 0.3504, 0.7457, 0.1165], ["O", "4e", 0.4476, 0.636, 0.3908], ["O", "4e", 0.4424, 0.6614, 0.8863]], "relaxed_in": "r²SCAN", "starting_structure": "a measured one from the Crystallography Open Database"}, "values": {"filled_shells": {"K 3p": {"electrons_per_atom": 6.0, "centre_eV": -10.57, "lower_mark_eV": -10.9, "upper_mark_eV": -10.3}, "Mo 4d": {"electrons_per_atom": 3.4, "centre_eV": -3.94, "lower_mark_eV": -5.6, "upper_mark_eV": -2.4}, "As 4s": {"electrons_per_atom": 0.5, "centre_eV": -8.2, "lower_mark_eV": -9.3, "upper_mark_eV": -5.7}, "As 4p": {"electrons_per_atom": 1.2, "centre_eV": -4.35, "lower_mark_eV": -6.4, "upper_mark_eV": -1.8}, "O 2p": {"electrons_per_atom": 4.9, "centre_eV": -2.09, "lower_mark_eV": -5.4, "upper_mark_eV": -0.3}}, "shares_within_0.3_eV_of_the_valence_band_top_percent": {"O 2p": 97, "As 4p": 1, "the rest": 2}, "shares_within_0.3_eV_of_the_conduction_band_bottom_percent": {"Mo 4d": 58, "O 2p": 31, "As 4s": 3, "As 4p": 1, "the rest": 7}, "shares_of_the_highest_filled_state_percent": {"O 2p": 98, "the rest": 2}, "shares_of_the_lowest_empty_state_percent": {"Mo 4d": 58, "O 2p": 29, "As 4s": 3, "As 4p": 2, "the rest": 8}}, "ground_state": {"method": "r²SCAN", "program": "our DFT code", "energy_above_hull_meV_per_atom": 0, "magnetic_order": "none"}, "notes_on_the_results": {"notes": ["The highest energy at which K 3p holds most of the states is −10.22 eV, and the next band begins 0.80 eV above that."]}, "run_times": {"this_property": ["Our DFT code, r²SCAN single point with density of states (56 atoms, 36 k-points, 224-point k-mesh for the density of states): 5.0 min on 16 vCPUs (AMD EPYC)."]}}